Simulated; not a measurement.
{"formula": "Ba2CoUO6", "space_group": "Fm-3m", "property": "dielectric response", "method": {"name": "r²SCAN+U (U = 2.3 eV on Co and 1 eV on uranium) finite displacements for the vibrations and the Born charges, by forces and Berry phases, and HSE06 perturbation theory for the electronic permittivity, at 0 K, in its magnetic order and averaged over that order's domains", "program": "dft", "known_error": "In our tests of this method on magnetic insulators in which HSE06 gave a value, most of them with a U, the electronic permittivity was typically 5% from the measured one (12 crystals, whose mean errors reached 10%), and the static one typically 7% (15, many measured at room temperature, whose mean errors reached 21%)."}, "notes": ["Perturbation theory here doesn't take r²SCAN with spin, so the electronic permittivity is HSE06's, on the same structure.", "The indices and the reflectance, at normal incidence, hold well below the gap and above the vibrations, and the polarisability is by Clausius and Mossotti's relation.", "Tensors have x along a and y in the plane of a and b, and a Born tensor is that of the atom at its site's listed position, with a row for each direction of the field.", "The listed frequencies are harmonic, at Γ and transverse, with each degenerate set given once, and a negative one is imaginary. Stability away from Γ wasn't calculated.", "The values leave out spin–orbit coupling.", "The remaining notes are on the crystal's structure and ground state.", "In our tests on oxides, the gap in r²SCAN with a U missed measured ones by 0.5 eV on average, and was about as often too wide as too narrow.", "With spin–orbit coupling a gap in r²SCAN+U is usually too narrow, so it needn't be nearer the real one than the gap without.", "r²SCAN+U can choose the wrong magnetic order, or give one to a crystal that really has none."], "caution": "Some of these results are doubtful; see the notes after them.", "values": {"static_permittivity": 18.2, "electronic_permittivity": 4.38, "ionic_permittivity": 13.8, "refractive_index": 2.09, "principal_refractive_indices": [2.093, 2.093, 2.093], "birefringence": 0.0, "reflectance_below_the_gap": 0.125, "electronic_polarisability_Å3_per_formula_unit": 18.7, "static_permittivity_tensor": [[18.2, 0, 0], [0, 18.2, 0], [0, 0, 18.2]], "electronic_permittivity_tensor": [[4.38, 0, 0], [0, 4.38, 0], [0, 0, 4.38]], "born_charges_e": [{"site": "Ba", "mean": 2.76}, {"site": "Co", "mean": 2.79}, {"site": "U", "mean": 5.5}, {"site": "O", "mean": -2.3, "tensor": [[-3.74, 0, 0], [0, -1.59, 0], [0, 0, -1.59]]}], "infrared_active_frequencies_cm-1": [105, 215, 274, 550], "permittivity_that_each_adds": [7.46, 1.09, 3.52, 1.7], "other_optical_frequencies_cm-1": [-16, 100, 233, 337, 365, 734], "highest_polar_longitudinal_frequency_cm-1": 675}, "structure": {"cell": {"a": 8.395}, "sites": [["Ba", "8c", 0.25, 0.25, 0.25], ["Co", "4a", 0, 0, 0], ["U", "4b", 0.5, 0.5, 0.5], ["O", "24e", 0.252, 0, 0]], "relaxed_in": "r²SCAN+U (U = 2.3 eV on Co and 1 eV on uranium)", "starting_structure": "a calculated one from the Materials Project"}, "ground_state": {"method": "r²SCAN+U", "program": "dft", "energy_above_hull_meV_per_atom": 0, "magnetic_order": "antiferromagnetic"}, "notes_on_the_results": {"notes": ["Of the 13.8 that the ions add to the mean permittivity, 7.46 comes from the vibration at 105 cm⁻¹ (kinetic energy 58% Ba, 23% U and 14% O), 3.52 from that at 274 cm⁻¹ (78% O and 20% U) and 1.70 from that at 550 cm⁻¹ (92% O).", "The lowest optical vibration's kinetic energy is 100% O, and the highest one's 100% O.", "The lowest frequency is too near zero to tell whether the crystal would distort, since for such a vibration a real one under 32 cm⁻¹ can't be told from an imaginary one.", "The structure's symmetry forbids piezoelectricity.", "For comparison, the crystal was relaxed again and calculated wholly in PBEsol, with a U of 3.32 eV on Co. Its volume there is 2.4% smaller, and its space group is R-3m. Its gap on the k-mesh is then 1.31 eV. That gives a mean electronic permittivity of 5.37 and no firm static one, with the lowest vibration at 54i cm⁻¹. That relaxation, and any run in PBEsol with phonons or Berry phases, count in this record's times, but not in its values."]}, "run_times": {"this_property": ["r²SCAN+U finite-difference Γ-point phonons with their ground state (20 atoms, 60 k-points, spin-polarised): 25 min on 16 vCPUs (AMD EPYC).", "r²SCAN+U single point with Berry-phase polarisation, 19 runs (20 atoms, 100 k-points, spin-polarised): 76 s to 5.0 min each on 16 vCPUs, summing to 46 min.", "HSE06 single point (20 atoms, 18 k-points, spin-polarised): 3.0 min on 16 vCPUs (AMD EPYC).", "HSE06 DFPT permittivity and Born charges with their ground state (20 atoms, 18 k-points, spin-polarised): 13 min on 32 vCPUs (Intel Xeon).", "PBEsol+U single point, 4 runs (20 atoms, spin-polarised): from 10 s (24 k-points, light settings) to 58 s (36 k-points) on 4 vCPUs (AMD EPYC), summing to 1.8 min.", "PBEsol+U search for the lowest filling of the orbitals, 2 runs (20 atoms, 8 k-points, spin-polarised, light settings): 6 to 37 s each on 4 vCPUs (AMD EPYC).", "PBEsol+U relaxation, 2 runs (20 atoms, spin-polarised): 68 s (150 k-points, 2 steps) and 1.8 min (36 k-points, 11 steps) on 16 vCPUs (AMD EPYC).", "PBEsol+U single point with band energies, 3 runs (20 atoms, 150 k-points, spin-polarised): from 28 s (bands at 30 k-points) to 33 s (bands at 98 k-points) on 16 vCPUs (AMD EPYC), summing to 93 s.", "PBEsol+U DFPT Γ-point phonons, permittivity and Born charges with their ground state (20 atoms, 90 k-points, 360-point k-mesh for the field's response in a reduced basis, spin-polarised): 72 min on 16 vCPUs (Intel Xeon).", "Together these used 47 vCPU-hours."]}}